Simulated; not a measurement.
{"formula": "La8Bi5Se", "space_group": "I-4", "property": "Bader charges", "method": {"name": "r²SCAN+rVV10, with Bader's analysis of the density", "program": "our DFT code", "known_error": "In our tests on over 100 crystals, our DFT code's and VASP's mean charges of an element differed by 0.01 e in the median, and by about 0.3 e at most, in perchlorates, where our DFT code's match a calculation with all the electrons."}, "notes": ["Sites are numbered by element in the order of the structure's list, and are given only where an element's atoms differ by 0.05 e or more.", "A Bader charge is not an oxidation state: in a salt it's usually smaller, and in an alloy it also counts how the atoms share the space.", "Our own script averages the atoms' charges, and gives any maximum of the density on a bond between two like atoms of a non-metal or metalloid to those atoms.", "Electrons between the atoms, as in an electride, count as an atom's unless the density has a maximum there.", "The values leave out spin–orbit coupling."], "caution": "The crystal's structure or ground state is in some doubt; see the notes after the results.", "structure": {"cell": {"a": 9.679, "c": 9.808}, "sites": [["La", "8g", 0.0711, 0.3211, 0.9461], ["La", "8g", 0.0727, 0.196, 0.2974], ["Bi", "2a", 0, 0, 0], ["Bi", "8g", 0.118, 0.2451, 0.6246], ["Se", "2c", 0, 0.5, 0.25]], "relaxed_in": "r²SCAN+rVV10", "starting_structure": "a calculated one from the Alexandria database"}, "values": {"mean_charges_e": {"La": 1.25, "Bi": -1.69, "Se": -1.54}, "charges_of_unlike_sites_e": {"La1": 1.22, "La2": 1.27}, "mean_basin_volumes_Å3": {"La": 26.5, "Bi": 42.9, "Se": 33.4}}, "ground_state": {"method": "r²SCAN+rVV10", "program": "our DFT code", "energy_above_hull_meV_per_atom": 60, "magnetic_order": "ferromagnetic", "kind_of_order_is_decided_in_this_method": false}, "notes_on_the_results": {"notes": ["The remaining notes are on the crystal's structure and ground state.", "The magnetic order is undecided, since the lowest states are too close to rank with confidence. DFT often gives a metal weak moments that the real one lacks, so this one's may not be real."]}, "run_times": {"this_property": ["Our DFT code, r²SCAN+rVV10 single point with Bader charges (14 atoms, 192 k-points, spin-polarised): 2.6 min on 16 vCPUs (Intel Xeon)."]}}